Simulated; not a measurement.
{"formula": "K2NaAlP2", "space_group": "Ibam", "property": "Seebeck coefficient against doping and temperature", "of": {"carriers": "holes"}, "method": {"name": "Boltzmann equation at a constant relaxation time, on HSE06's bands with spin–orbit coupling, as our own script fitted them to its levels and r²SCAN's", "program": "The DFT code and BoltzTraP2 26.3.1", "known_error": "In our only tests with gaps over 1 eV in r²SCAN, on three oxides and TiCoSb, whose gaps reach 2.2 eV, it fell short of all 14 measured coefficients, typically by a third."}, "notes": ["BoltzTraP2 interpolated the bands from 181 k-points that symmetry leaves distinct, and misses further points near the edges by about 2 meV.", "Each mass is that of one parabolic band with as many holes and the same conductivity or Seebeck coefficient.", "While one sign of carrier conducts, the coefficient depends on how the relaxation time changes with energy, and not on its length. The second set of values has scattering in proportion to the density of states, which in doped crystals missed measurements by more, nearly always falling short, and sometimes had the wrong sign.", "The highest power factor is sought among the dopings of 10¹⁷ to 10²¹ per cm³ that give the coefficient the carriers' own sign, and leave the Fermi level within 0.5 eV of the gap.", "Doping only moves the Fermi level in the static crystal's bands, which is crude at 10²¹ per cm³. Phonon drag and polarons are left out, and whether the crystal can be so doped or so heated isn't calculated.", "The remaining notes are on the crystal's structure and ground state.", "The gap in r²SCAN+rVV10 is typically 20 to 30% too narrow, by our tests."], "caution": "Some of these results are doubtful; see the notes after them.", "values": {"net_doping_per_cm3": [1e+18, 1e+19, 1e+20, 1e+21], "seebeck_coefficient_microvolt_per_K": {"300 K": [636, 437, 238, 64], "600 K": [702, 504, 306, 124], "900 K": [750, 552, 354, 167]}, "seebeck_coefficient_with_scattering_by_density_of_states_microvolt_per_K": {"300 K": [634, 436, 236, 42], "600 K": [677, 479, 279, 72], "900 K": [707, 508, 309, 109]}, "seebeck_coefficient_by_axis_microvolt_per_K": {"a": {"300 K": [646, 447, 248, 64], "600 K": [706, 507, 309, 120], "900 K": [751, 553, 355, 166]}, "b": {"300 K": [630, 432, 235, 144], "600 K": [789, 592, 399, 241], "900 K": [863, 666, 468, 272]}, "c": {"300 K": [632, 433, 234, 63], "600 K": [700, 502, 304, 124], "900 K": [748, 550, 352, 165]}}, "conductivity_over_relaxation_time_1e18_per_ohm_m_s": {"300 K": [0.015, 0.15, 1.5, 14], "600 K": [0.014, 0.14, 1.4, 13], "900 K": [0.012, 0.12, 1.2, 11]}, "conductivity_over_relaxation_time_by_axis_1e18_per_ohm_m_s": {"a": {"300 K": [0.013, 0.13, 1.3, 14], "600 K": [0.013, 0.13, 1.3, 12], "900 K": [0.011, 0.11, 1.1, 9.9]}, "b": {"300 K": [0.00021, 0.0021, 0.021, 0.2], "600 K": [0.00026, 0.0027, 0.027, 0.37], "900 K": [0.00038, 0.0038, 0.038, 0.46]}, "c": {"300 K": [0.031, 0.31, 3.1, 29], "600 K": [0.029, 0.29, 2.9, 26], "900 K": [0.025, 0.25, 2.5, 22]}}, "fermi_level_below_the_valence_band_top_eV": {"300 K": [-0.14, -0.08, -0.01, 0.12], "600 K": [-0.32, -0.2, -0.07, 0.09], "900 K": [-0.52, -0.34, -0.16, 0.05]}, "conductivity_mass_in_electron_masses": {"300 K": [1.9, 1.9, 1.9, 1.9], "600 K": [2.0, 2.0, 2.0, 2.2], "900 K": [2.3, 2.3, 2.3, 2.6]}, "seebeck_mass_in_electron_masses": {"300 K": [3.0, 3.0, 2.9, 2.2], "600 K": [2.5, 2.5, 2.5, 2.3], "900 K": [2.4, 2.4, 2.4, 2.4]}, "highest_power_factor_over_relaxation_time_1e10_W_per_m_K2_s": {"300 K": 9.4, "600 K": 20, "900 K": 30}, "doping_at_that_power_factor_per_cm3": {"300 K": 2e+20, "600 K": 6e+20, "900 K": 1e+21}, "seebeck_coefficient_at_that_power_factor_microvolt_per_K": {"300 K": 169, "600 K": 158, "900 K": 170}, "gap_of_these_bands_eV": 2.45}, "structure": {"cell": {"a": 6.558, "b": 14.485, "c": 6.253}, "sites": [["K", "8j", 0.2361, 0.1764, 0], ["Na", "4a", 0, 0, 0.25], ["Al", "4b", 0.5, 0, 0.25], ["P", "8j", 0.1989, 0.4079, 0]], "relaxed_in": "r²SCAN+rVV10", "starting_structure": "a calculated one from the Materials Project"}, "ground_state": {"method": "r²SCAN+rVV10", "program": "dft", "energy_above_hull_meV_per_atom": 0, "magnetic_order": "none"}, "notes_on_the_results": {"notes": ["The bands are r²SCAN's, corrected by a fit to HSE06's own levels at 49 k-points. Near the edges the fit misses a point that is left out of it by about 6 meV, on average.", "The bands have a gap of 2.45 eV, against a gap of 2.19 eV in r²SCAN with spin–orbit coupling.", "Within 0.3 eV of their top, the valence bands have maxima at the zone-boundary point k = (0.5, 0.5, 0) (one valley), at a point near k = (0, 0.01, 0.4) (2 valleys, 0.18 eV lower) and at the zone-boundary point k = (0, 1, 0) (one valley, 0.26 eV lower). Here k is in the reciprocal axes of the conventional cell. Valleys with a barrier of under 15 meV between them count as one.", "The values without an axis are for grains of all orientations side by side. It can conduct under 5% as well along b as it does at best, so the coefficient there is of little use."]}, "run_times": {"this_property": ["r²SCAN single point, 2 runs (12 atoms): 6 s (32 k-points) and 9 s (128 k-points) on 4 vCPUs (AMD EPYC).", "r²SCAN single point with band energies, 3 runs (12 atoms, 32 k-points): from 5 s (bands at 7 k-points) to 9 s (bands at 60 k-points) on 4 vCPUs (AMD EPYC), summing to 20 s.", "r²SCAN+SOC single point with band energies, 6 runs (12 atoms, 32 k-points): from 5 s (bands at 2 k-points) to 27 s (bands at 149 k-points) on 16 vCPUs, summing to 77 s.", "Gaussian-process model of a hybrid's correction to the bands, 3 runs: 1 to 2 s each on 4 vCPUs (AMD EPYC), summing to 5 s.", "HSE06+SOC single point with band energies, 2 runs (12 atoms, 16 k-points, light settings): 66 s (bands at 19 k-points) and 89 s (bands at 24 k-points) on 16 vCPUs (AMD EPYC).", "BoltzTraP2, band interpolation and Boltzmann transport (12 atoms, 10 bands, 181 irreducible k-points): 5 s on 4 vCPUs (AMD EPYC).", "BoltzTraP2, band interpolation and search for valleys (12 atoms, 10 bands, 181 irreducible k-points): 3 s on 4 vCPUs (AMD EPYC).", "Together these used 65 vCPU-minutes."]}}